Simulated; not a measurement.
{"formula": "Mg3Ag2Ga", "space_group": "P4/mmm", "property": "optical response and colour of a metal", "method": {"name": "r²SCAN", "program": "dft", "known_error": "In our tests on 21 metals, its reflectance near 633 nm missed the measured one by 4 percentage points in the median, but by 19 to 28 in copper, TiN and AuAl₂, and in an earlier test by 38 in VN."}, "notes": ["The spectrum is that of independent particles, without local fields or spin–orbit coupling. The free electrons' damping isn't calculated, but taken as 0.1 eV. The transitions between bands are smeared by 0.1 eV, and their lifetimes, which would smooth peaks and dips, are left out.", "A reflectance is a flat surface's at normal incidence, and the colour is that of its mirror reflection in daylight. They and ε are means over polarisations. The film is free-standing and has that mean ε, and the sunlight is AM1.5G. The sphere is far smaller than the wavelength, and a value for a range is a mean over photon energy.", "r²SCAN puts the filled d bands of Ag too high, so any transitions from them begin too low, in a true metal by some tenths of an eV.", "The lowest plasmon is taken as the first energy at which ε₁ rises through zero with an ε₂ under 2, or under 5 if that zero is sharp. The strongest peak of energy loss can lie far higher. Over 8 eV ε₁ often grazes zero, so the plasmon can be many eV wide, and another zero could have counted. Its energy hasn't been tested against measurement."], "structure": {"cell": {"a": 3.351, "c": 9.717}, "sites": [["Mg", "1a", 0, 0, 0], ["Mg", "2g", 0, 0, 0.3319], ["Ag", "2h", 0.5, 0.5, 0.1662], ["Ga", "1d", 0.5, 0.5, 0.5]], "relaxed_in": "r²SCAN", "starting_structure": "a calculated one from the Alexandria database"}, "values": {"unscreened_plasma_energy_of_free_electrons_eV": 7.8, "least_unscreened_plasma_energy_over_polarisations_eV": 7.38, "polarisation_of_plasmon_and_onset": "none, as they are those of the mean ε", "lowest_plasmon_eV": 10.15, "interband_onset_eV": null, "reflectance_percent": {"450 nm": 80, "550 nm": 83, "633 nm": 84, "650 nm": 84}, "permittivity_at_633_nm": {"ε1": -29, "ε2": 16}, "interband_ε2": {"0.5 eV": 59, "0.75 eV": 30, "1 eV": 28, "1.25 eV": 30, "1.5 eV": 35, "2 eV": 14, "3 eV": 5.9, "5 eV": 1.9}, "plasmonic_quality_−ε1/ε2_at_633_nm": 1.7, "colour_CIELAB": {"L*": 93, "a*": 0, "b*": 2, "C*": 2}, "sunlight_absorbed_by_an_opaque_piece_percent": 17, "daylight_through_a_10_nm_film_percent": 21, "width_of_hyperbolic_range_eV": 0.0, "absorption_of_a_small_sphere_in_water_um2_per_um3": {"400 to 700 nm": 9.6, "700 to 1350 nm": 2.3}, "mean_interband_ε2_from_800_to_2500_nm": 33}, "ground_state": {"method": "r²SCAN", "program": "dft", "energy_above_hull_meV_per_atom": 16, "magnetic_order": "none"}, "notes_on_the_results": {"notes": ["The free electrons' plasma energy is 7.80 eV (8.0 across c and 7.4 along c). With the transitions between bands, the lowest plasmon lies at 10.15 eV, where the mean ε₁ rises through zero and ε₂, with the free electrons' part, is 0.96.", "Up to 8 eV, the mean ε₂ of the transitions between bands has a local peak of 35 at 1.5 eV. It is already over 1 at 0.3 eV, the lowest energy that is looked at, so no onset is given. A clear window, in which it stays under 1 just above the plasmon, is looked for only where the plasmon lies under 5 eV.", "At 633 nm, depending on the polarisation, it reflects 85% across c and 82% along c, a contrast of 3 points.", "The absorption of a small sphere of it in water has no strong, clear peak between 0.5 and 5 eV, but rises to 280 μm² per μm³ by 5 eV. The sphere's plasmon needs ε₁ near −3.5 and a small ε₂."]}, "run_times": {"this_property": ["r²SCAN single point with independent-particle optics (6 atoms, 588 k-points, 147-point k-mesh for the optics, 75 bands, k·p interpolation between the k-points): 38 s on 4 vCPUs (AMD EPYC)."]}}